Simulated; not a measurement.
{"formula": "Ti6IrGa5", "space_group": "Immm", "property": "plasma frequency and Fermi velocity", "method": {"name": "r²SCAN", "program": "The DFT code and BoltzTraP2 26.3.1", "known_error": "In our tests on 28 metals, its plasma frequencies missed the measured ones by 13% in the median and were mostly too high, most of all in the magnets Fe and FeSn, at 1.7 and 2.6 times the measured."}, "notes": ["BoltzTraP2 interpolated the bands from 3876 irreducible k-points. The sums over the Fermi surface are at 300 K, without spin–orbit coupling. The plasma frequency is Drude's, unscreened. All electrons are taken to have one mean free path λ, which isn't calculated. Correlations that make electrons heavier are left out.", "These are the figures of the magnetic order that is given, and can change much with that order."], "caution": "The crystal's structure or ground state is in some doubt; see the notes after the results.", "values": {"plasma_frequency_eV": 2.38, "rms_fermi_velocity_1e5_m_per_s": 2.26, "resistivity_times_mean_free_path_1e-16_ohm_m2": 21.4, "lowest_plasma_frequency_eV": 1.81, "highest_plasma_frequency_eV": 2.76, "resistivity_times_mean_free_path_along_best_axis_1e-16_ohm_m2": 15.7, "resistivity_times_mean_free_path_along_worst_axis_1e-16_ohm_m2": 36.7}, "structure": {"cell": {"a": 3.934, "b": 7.85, "c": 11.885}, "sites": [["Ti", "4g", 0, 0.2436, 0], ["Ti", "8l", 0, 0.2537, 0.3333], ["Ir", "2b", 0, 0.5, 0.5], ["Ga", "2c", 0.5, 0.5, 0], ["Ga", "4i", 0, 0, 0.1635], ["Ga", "4j", 0.5, 0, 0.3377]], "relaxed_in": "r²SCAN", "starting_structure": "a calculated one from the Alexandria database"}, "ground_state": {"method": "r²SCAN", "program": "dft", "energy_above_hull_meV_per_atom": 15, "magnetic_order": "antiferromagnetic", "kind_of_order_is_decided_in_this_method": false}, "notes_on_the_results": {"notes": ["The plasma frequency is 2.76 eV along c, 2.46 along a and 1.81 along b, with a root mean square of 2.38. On their own k-mesh, these sums have 0.65 states per eV and atom at the Fermi level.", "The resistivity times λ is 15.7 × 10⁻¹⁶ Ω m² along c, 20.3 along a and 36.7 along b, with a harmonic mean of 21.4.", "The remaining notes are on the crystal's structure and ground state.", "The magnetic order is undecided, since the lowest states are too close to rank with confidence. Only some starts reach its moments, and DFT often gives such a metal moments that the real one lacks, so this one's may not be real."]}, "run_times": {"this_property": ["r²SCAN single point with band energies, 20 runs (24 atoms, 320 k-points, spin-polarised): from 83 s (bands at 63 k-points) to 4.5 min (bands at 431 k-points) on 16 vCPUs (AMD EPYC), summing to 69 min.", "BoltzTraP2, band interpolation and Boltzmann transport, 4 runs (24 atoms, 28 bands): from 4 s (63 irreducible k-points) to 12 s (1,288 irreducible k-points) on 4 vCPUs (AMD EPYC), summing to 27 s.", "BoltzTraP2, band interpolation and Boltzmann transport (24 atoms, 28 bands, 3,876 irreducible k-points): 43 s on 32 vCPUs (AMD EPYC).", "Together these used 19 vCPU-hours."]}}